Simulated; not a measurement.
{"formula": "La2NiO4", "space_group": "P4_2/ncm", "property": "electric field gradients and quadrupole couplings", "method": {"name": "r²SCAN+U (U = 2.4 eV on Ni)", "program": "our DFT code", "known_error": "In our tests on 74 crystals, none a known magnet or with a U, 83 quadrupole couplings lay typically 10% from the measured ones, but small ones can be far off, and in four salts with nearly degenerate d orbitals Fe's Mössbauer splittings were mostly 1.6 to 3 times too large."}, "notes": ["The gradients are for atoms at rest. Vzz is the tensor's principal value of largest size. A coupling is the size of eQVzz/h, for the isotope's tabulated quadrupole moment Q (Stone, IAEA, INDC(NDS)-0833, 2021). A site's number counts its element's sites in the structure's order.", "The gradient at Ni is less sure than the known error says. In our repeats of gradients over 0.3 × 10²¹ V/m² that passed our other checks, our DFT code's and VASP's sizes differed by over a quarter at 17 of 48 sites of Ni and 12 of 44 of Ir, against 4% of all others.", "The gradients are those of the magnetic state, whose order, uneven filling of the orbitals or slight distortion can give a site a gradient or an asymmetry that the structure's symmetry forbids. Where it makes a site's atoms differ, the largest is given. An NQR line leaves out the hyperfine field of that order, which would split it.", "The remaining notes are on the crystal's structure and ground state.", "In our tests on oxides of divalent Mn or Ni, the gap in r²SCAN with a U was mostly too narrow, by up to 1.8 eV.", "r²SCAN+U can choose the wrong magnetic order, or give one to a crystal that really has none."], "values": {"sites": {"La": {"Vzz_1e21_V_per_m2": -14.9, "asymmetry": 0.28, "Vzz_axis": "at 35° to its shortest bond (to O)", "isotope": "139La", "quadrupole_coupling_size_MHz": 74.1, "highest_NQR_line_MHz": 15.8}, "Ni": {"Vzz_1e21_V_per_m2": 10.1, "asymmetry": 0.08, "isotope": "61Ni", "quadrupole_coupling_size_MHz": 39.5, "highest_NQR_line_MHz": 19.8}, "O1": {"Vzz_1e21_V_per_m2": 3.79, "asymmetry": 0.09, "isotope": "17O", "quadrupole_coupling_size_MHz": 2.34, "highest_NQR_line_MHz": 0.702}, "O2": {"Vzz_1e21_V_per_m2": 3.88, "asymmetry": 0.12, "isotope": "17O", "quadrupole_coupling_size_MHz": 2.4, "highest_NQR_line_MHz": 0.719}, "O3": {"Vzz_1e21_V_per_m2": -0.67, "asymmetry": 0.19, "isotope": "17O", "quadrupole_coupling_size_MHz": 0.417, "highest_NQR_line_MHz": 0.124}}}, "structure": {"origin_choice": 2, "cell": {"a": 5.549, "c": 12.434}, "sites": [["La", "8i", 0.0104, 0.0104, 0.1366], ["Ni", "4c", 0, 0, 0.5], ["O", "4a", 0.75, 0.25, 0], ["O", "4e", 0.25, 0.25, 0.4802], ["O", "8i", 0.0393, 0.0393, 0.6779]], "relaxed_in": "r²SCAN+U (U = 2.4 eV on Ni)", "starting_structure": "a measured one from the Crystallography Open Database"}, "ground_state": {"method": "r²SCAN+U", "program": "our DFT code", "energy_above_hull_meV_per_atom": 10, "magnetic_order": "antiferromagnetic"}, "run_times": {"this_property": ["Our DFT code, r²SCAN+U single point with electric field gradients (28 atoms, 100 k-points, spin-polarised): 47 s on 16 vCPUs (AMD EPYC)."]}}